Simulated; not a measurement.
{"formula": "Mg14NiCoO16", "space_group": "P4/mmm", "property": "effective masses", "method": {"name": "r²SCAN+U without spin–orbit coupling or phonons, as the bare bands' conductivity masses, averaged over each edge's carriers at 300 K", "program": "The DFT code and BoltzTraP2 26.3.1"}, "notes": ["A carrier's mass is the harmonic mean over directions.", "The distance to the next band is the least at one k-point, among the states within 0.1 eV of the edge.", "The moments are held in their order, which a real crystal may have lost at 300 K. Another order, even of nearly the same energy, can halve or double a heavy mass.", "Values are capped at 50 mₑ. A heavier mass is only rough, and the interpolation's noise can make it far too light.", "The calculated cell is nearly 32 copies of a smaller one. That folds the bands, so the next band can be the same one, brought from another wavevector.", "These masses can depend strongly on the U, and with the same U two codes differed by a quarter in one of our tests. Real carriers in such a crystal may hop as small polarons, which are left out.", "The remaining notes are on the crystal's structure and ground state.", "In our tests on oxides, the gap in r²SCAN with a U missed measured ones by 0.5 eV on average, and was about as often too wide as too narrow.", "r²SCAN+U can choose the wrong magnetic order, or give one to a crystal that really has none."], "caution": "Some of these results are doubtful; see the notes after them.", "values": {"electron_mass_mₑ": "over 50", "electron_masses_by_direction_mₑ": {"in the ab plane": "over 50", "along c": "over 50"}, "electron_density_of_states_mass_mₑ": 21, "effective_density_of_conduction_states_at_300_K_per_cm3": 2.4e+21, "distance_to_the_next_conduction_band_of_its_spin_eV": 0.36, "hole_mass_mₑ": 15, "hole_masses_by_direction_mₑ": {"in the ab plane": "over 50", "along c": 5.2}, "hole_density_of_states_mass_mₑ": 14, "effective_density_of_valence_states_at_300_K_per_cm3": 1.3e+21, "distance_to_the_next_valence_band_of_its_spin_eV": 0.0}, "structure": {"cell": {"a": 8.412, "c": 4.207}, "sites": [["Mg", "2e", 0, 0.5, 0.5], ["Mg", "4k", 0.2495, 0.2495, 0.5], ["Mg", "4l", 0.2489, 0, 0], ["Mg", "4n", 0.2499, 0.5, 0], ["Ni", "1b", 0, 0, 0.5], ["Co", "1d", 0.5, 0.5, 0.5], ["O", "1a", 0, 0, 0], ["O", "1c", 0.5, 0.5, 0], ["O", "2f", 0, 0.5, 0], ["O", "4j", 0.25, 0.25, 0], ["O", "4m", 0.2506, 0, 0.5], ["O", "4o", 0.2468, 0.5, 0.5]], "relaxed_in": "r²SCAN+U (U = 2.4 eV on Ni and 2.3 eV on Co)", "starting_structure": "a calculated one from the Materials Project"}, "ground_state": {"method": "r²SCAN+U", "program": "dft", "energy_above_hull_meV_per_atom": 1, "magnetic_order": "antiferromagnetic"}, "notes_on_the_results": {"notes": ["Electrons: 3400 mₑ in the ab plane and 170 along c, with a harmonic mean of 470. Their density-of-states mass, with all bands and valleys, is 20.8 mₑ. At the edge's own wavevector, the next band of its spin lies 0.41 eV higher. Among the states within 0.1 eV of the edge, that vertical distance falls to about 0.36 eV.", "Holes: 150 mₑ in the ab plane and 5.21 along c, with a harmonic mean of 14.7. Their density-of-states mass, with all bands and valleys, is 14.0 mₑ. At the edge's own wavevector, the next band of its spin lies 0.07 eV lower. Among the states within 0.1 eV of the edge, that vertical distance falls to zero."], "on_the_method": {"known_error": "We have no test on magnets or on bands as narrow as its electrons' and holes', whose masses depend strongly on the functional and the U, and whose real carriers often hop as small polarons."}}, "run_times": {"this_property": ["r²SCAN+U single point with band energies, 8 runs (64 atoms, 96 k-points, spin-polarised): from 66 s (bands at 32 k-points) to 3.4 min (bands at 182 k-points) on 16 vCPUs, summing to 22 min.", "BoltzTraP2, band interpolation and Boltzmann transport (64 atoms, 16 bands, 396 irreducible k-points): 8 s on 4 vCPUs (Intel Xeon).", "Together these used 5.8 vCPU-hours."]}}